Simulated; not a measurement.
{"formula": "MgVPd6", "space_group": "P4/mmm", "property": "magnetocrystalline anisotropy and orbital moments", "method": {"name": "r²SCAN with spin–orbit coupling, in the projected form, by second variation, summed by tetrahedra", "program": "dft", "known_error": "On 20 ferromagnetic metals in our tests, given their measured structures and orders, it had the measured easy direction for 16 and the anisotropy constant within a factor of two for 10, but another order can reverse its sign. r²SCAN has no unique form for spins that can tilt. On 60 random magnets with small cells, in the DFT code but with smearing, older PAW data and coarser k-meshes, the spin–orbit part in its multicollinear form, which we trust less, differed from the projected form's by a median of 21%, and had the other sign for 6. In the projected form, second variation came within 10% of self-consistent runs for 56 of the 58 of those that had both."}, "notes": ["In the calculated order, spins are opposed in all of the V–V pairs at 3.90 Å and in none at 5.51 Å. The real crystal's pattern can be another.", "The anisotropy is for 0 K, and includes the dipolar energy. We haven't tested the orbital moments against measurements.", "The remaining notes are on the crystal's structure and ground state.", "r²SCAN can give a metal moments that are too large, or that the real one lacks, and can choose the wrong order."], "values": {"anisotropy_constant_MJ_per_m3": -0.16, "anisotropy_energy_meV_per_magnetic_atom": -0.12, "easy_plane_at_right_angles_to": "c", "direction_is_clear_of_the_k_point_error": true, "orbital_moments_μB": {"spins along c": {"V": 0.02}, "spins along a": {"V": 0.021}}}, "structure": {"cell": {"a": 3.896, "c": 7.802}, "sites": [["Mg", "1a", 0, 0, 0], ["V", "1b", 0, 0, 0.5], ["Pd", "1c", 0.5, 0.5, 0], ["Pd", "1d", 0.5, 0.5, 0.5], ["Pd", "4i", 0, 0.5, 0.259]], "relaxed_in": "r²SCAN", "starting_structure": "a calculated one from the Alexandria database"}, "ground_state": {"method": "r²SCAN", "program": "dft", "energy_above_hull_meV_per_atom": 0, "magnetic_order": "antiferromagnetic"}, "notes_on_the_results": {"notes": ["Spin–orbit coupling is added to the collinear state by second variation. In r²SCAN the spin moments within atomic spheres are V ±1.40 μB.", "The spins lie in the plane at right angles to c. Along c they cost 0.119 meV per magnetic atom more, so K = −0.161 MJ/m³, to within about 0.015 from the k-points and how they are summed.", "In meV per magnetic atom, the energy along a less that along c is made of −0.121 from spin–orbit coupling in second variation with smearing, −0.002 from removing the smearing and +0.004 from the dipolar fields between the atoms (without a sample's shape). Half the change in each element's spin–orbit energy is Mg +0.000, V +0.039, Pd −0.174. That splits what two elements cause together equally between them, and would add up to the first part if second order were exact.", "Orbital moments are means over a site's atoms, projected on orthogonalised (Löwdin) atomic orbitals, in second variation, and positive where parallel to the atom's spin.", "The dipolar part is summed over the spin density of the run without spin–orbit coupling. It leaves out each atom's field on itself, taking an atom to be all the points that lie nearest to it.", "In its projected form, r²SCAN sees the spin density only along the direction that is being tested, so a tilt of the spins away from that direction has no exchange field.", "The finest k-mesh has 1,960 points. The directions' energies are summed on it by tetrahedra, which have no smearing but converge more slowly with the k-mesh. The density, the spin and orbital moments and the elements' shares have a Gaussian smearing of 0.1 eV. The PAW data and the cutoff, of 429 eV, are the defaults of the DFT code."]}, "run_times": {"this_property": ["r²SCAN single point (16 atoms, 245 k-points, spin-polarised): 40 s on 8 vCPUs (Intel Xeon).", "NumPy and SciPy, dipolar sum over the spin density: 9 s on 8 vCPUs (Intel Xeon).", "r²SCAN single point with force-theorem magnetic anisotropy, continued from the converged state (16 atoms, 245 k-points, 1,960-point k-mesh for the non-self-consistent bands, spin-polarised): 6.7 min on 8 vCPUs (Intel Xeon).", "Together these used 60 vCPU-minutes."]}}